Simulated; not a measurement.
{"series": "Al(CH3)2Cl2* + NiCl* → Al(CH3)Cl2* + Ni(CH3)Cl*, on the clean faces of conductors", "what_changes": "the face", "about": "These values are gathered from the members' own records, and the series may have further members that aren't given here. A pair of members is compared in the methods that have both. The methods disagree on it if two put it in opposite orders, each by more than any stated margin, and it's otherwise too close to tell if one is within that margin. Signs are counted likewise. A percentage is null where the mean size is within the margin. Agreement between methods doesn't show that they're right.", "quantities": [{"quantity": "the reaction's energy, in eV", "methods_and_checks": ["Plane-wave PAW DFT. rev-vdW-DF2 made the structures and vibrations, from starts that learned potentials proposed, and r²SCAN+rVV10, optB88-vdW and RPBE are single points on those structures. optB88-vdW is close kin to rev-vdW-DF2, so their agreement shows little, and RPBE has no dispersion, so it binds large fragments too weakly. A star marks what is adsorbed. Each fragment is alone in its cell on a clean face, where a film that grows is crowded and rough. Energies are electronic, with no zero-point energy unless they say so. Against 9 binding energies of H, O and small molecules on Ru, Rh and Ir, derived from measurements, the mean absolute error was 0.33 eV (29% of the mean size) in rev-vdW-DF2, 0.49 (43%) in r²SCAN+rVV10, 0.33 (29%) in optB88-vdW and 0.29 (25%) in RPBE. In rev-vdW-DF2, all of them were too strong. RPBE's error is mostly that of NH₃ and two alkanes, which it binds too weakly or not at all. In rev-vdW-DF2, 7 differences between them of over 0.2 eV (0.61 on average) were 25% off, and 100% had the right sign. So rev-vdW-DF2 missed our pass mark (0.2 eV and 25%, with differences under 50% off and 85% right in sign). Trends between faces are barely tested. No measured case had a halogen, a precursor or a large ligand, or was on Mo or a compound. In all 26 whole reactions that were checked against tabulated enthalpies (of metal halides, carbonyls and RuO₄), all four methods put the way from the gaseous precursor to the film too far uphill, by a mean 1.6 to 1.9 eV a molecule (47% to 57% of the mean size). Their spread doesn't show this error, and how it's shared among the steps is unknown."], "members": [{"member": "NiAl(100)", "rev-vdW-DF2": -0.87, "r²SCAN+rVV10": -0.99, "optB88-vdW": -0.8, "RPBE": -0.61}, {"member": "NiAl(110)", "rev-vdW-DF2": -0.66, "r²SCAN+rVV10": -0.87, "optB88-vdW": -0.52, "RPBE": -0.41}, {"member": "Ni₂Al₃(10-11)", "rev-vdW-DF2": -0.4, "r²SCAN+rVV10": -0.46, "optB88-vdW": -0.36, "RPBE": -0.29}], "agreement": {"margin": 0.05, "all methods but RPBE": {"on_each_member's_sign": {"agree": 3, "disagree": 0}, "on_each_pair's_order": {"agree": 3, "disagree": 0}}, "all methods": {"on_each_member's_sign": {"agree": 3, "disagree": 0}, "on_each_pair's_order": {"agree": 3, "disagree": 0}}, "r²SCAN+rVV10 against rev-vdW-DF2": {"on_each_member's_sign": {"agree": 3, "disagree": 0}, "on_each_pair's_order": {"agree": 3, "disagree": 0}, "mean_difference": -0.13, "mean_absolute_difference_as_percent_of_the_mean_size": 20.2, "mean_absolute_difference_in_changes_between_members_as_percent_of_their_mean_size": 31.9}, "optB88-vdW against rev-vdW-DF2": {"on_each_member's_sign": {"agree": 3, "disagree": 0}, "on_each_pair's_order": {"agree": 3, "disagree": 0}, "mean_difference": 0.0833, "mean_absolute_difference_as_percent_of_the_mean_size": 13.0, "mean_absolute_difference_in_changes_between_members_as_percent_of_their_mean_size": 21.3}, "RPBE against rev-vdW-DF2": {"on_each_member's_sign": {"agree": 3, "disagree": 0}, "on_each_pair's_order": {"agree": 3, "disagree": 0}, "mean_difference": 0.207, "mean_absolute_difference_as_percent_of_the_mean_size": 32.1, "mean_absolute_difference_in_changes_between_members_as_percent_of_their_mean_size": 31.9}}}, {"quantity": "the barrier, as the rise from the reactants to the highest of them, the top and the products, in eV", "methods_and_checks": ["Plane-wave PAW DFT. rev-vdW-DF2 made the structures and vibrations, from starts that learned potentials proposed, and r²SCAN+rVV10, optB88-vdW and RPBE are single points on those structures. optB88-vdW is close kin to rev-vdW-DF2, so their agreement shows little, and RPBE has no dispersion, so it binds large fragments too weakly. A star marks what is adsorbed. Each fragment is alone in its cell on a clean face, where a film that grows is crowded and rough. Energies are electronic, with no zero-point energy unless they say so. Against 15 barriers of small molecules on Ru, Rh, Ir and NiAl, derived from measurements (three are those of functionals that match molecular beams, one of them RPBE), the mean absolute error was 0.41 eV (46% of the mean size) in rev-vdW-DF2, 0.50 (55%) in r²SCAN+rVV10, 0.35 (39%) in optB88-vdW and 0.16 (18%) in RPBE. On average rev-vdW-DF2 put the 7 from the gas 0.56 eV (77%) too low, the 5 splittings on the surface 0.29 eV (31%) too low and the 3 recombinations 0.28 eV (22%) too high. In rev-vdW-DF2, 29 differences between them of over 0.2 eV (0.87 on average) were 58% off, and 86% had the right sign. So rev-vdW-DF2 missed our pass mark (0.2 eV and 25%, with differences under 50% off and 85% right in sign). RPBE met it. Trends between faces are barely tested. No measured case had a halogen, a precursor or a large ligand, or was on Mo or a silicide. In all 26 whole reactions that were checked against tabulated enthalpies (of metal halides, carbonyls and RuO₄), all four methods put the way from the gaseous precursor to the film too far uphill, by a mean 1.6 to 1.9 eV a molecule (47% to 57% of the mean size). Their spread doesn't show this error, and how it's shared among the steps is unknown."], "members": [{"member": "NiAl(100)", "rev-vdW-DF2": 0.36, "r²SCAN+rVV10": 0.26, "optB88-vdW": 0.38, "RPBE": 0.57}, {"member": "NiAl(110)", "note": "On the lowest proposed path DFT couldn't converge this step's saddle, so the barrier is only an estimate, which may be too high or too low. ", "rev-vdW-DF2": 0.76, "r²SCAN+rVV10": 0.63, "optB88-vdW": 0.91, "RPBE": 0.82}, {"member": "Ni₂Al₃(10-11)", "rev-vdW-DF2": 0.34, "r²SCAN+rVV10": 0.32, "optB88-vdW": 0.33, "RPBE": 0.43}], "agreement": {"margin": 0.05, "all methods but RPBE": {"on_each_member's_sign": {"agree": 3, "disagree": 0}, "on_each_pair's_order": {"agree": 2, "disagree": 0, "too_close_to_tell": 1}}, "all methods": {"on_each_member's_sign": {"agree": 3, "disagree": 0}, "on_each_pair's_order": {"agree": 2, "disagree": 1}}, "r²SCAN+rVV10 against rev-vdW-DF2": {"on_each_member's_sign": {"agree": 3, "disagree": 0}, "on_each_pair's_order": {"agree": 2, "disagree": 0, "too_close_to_tell": 1}, "mean_difference": -0.0833, "mean_absolute_difference_as_percent_of_the_mean_size": 17.1, "mean_absolute_difference_in_changes_between_members_as_percent_of_their_mean_size": 26.2}, "optB88-vdW against rev-vdW-DF2": {"on_each_member's_sign": {"agree": 3, "disagree": 0}, "on_each_pair's_order": {"agree": 2, "disagree": 0, "too_close_to_tell": 1}, "mean_difference": 0.0533, "mean_absolute_difference_as_percent_of_the_mean_size": 12.3, "mean_absolute_difference_in_changes_between_members_as_percent_of_their_mean_size": 38.1}, "RPBE against rev-vdW-DF2": {"on_each_member's_sign": {"agree": 3, "disagree": 0}, "on_each_pair's_order": {"agree": 2, "disagree": 0, "too_close_to_tell": 1}, "mean_difference": 0.12, "mean_absolute_difference_as_percent_of_the_mean_size": 24.7, "mean_absolute_difference_in_changes_between_members_as_percent_of_their_mean_size": 35.7}}}]}